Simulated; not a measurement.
{"formula": "Sb2O2(SO4)", "space_group": "P2_12_12", "property": "Seebeck coefficient against doping and temperature", "of": {"carriers": "holes"}, "method": {"name": "Boltzmann equation at a constant relaxation time, on HSE06's bands with spin–orbit coupling, as our own script fitted them to its levels and r²SCAN's", "program": "The DFT code and BoltzTraP2 26.3.1", "known_error": "In our only tests with gaps over 1 eV in r²SCAN, on three oxides and TiCoSb, whose gaps reach 2.2 eV, it fell short of all 14 measured coefficients, typically by a third. Our checks add no k-points between the lines that a note describes, so a value can occasionally be off by several times what they show, above all where many bands cross near an edge, as in a supercell."}, "notes": ["Each mass is that of one parabolic band with as many holes and the same conductivity or Seebeck coefficient.", "The values without an axis are for grains of all orientations side by side.", "While one sign of carrier conducts, the coefficient depends on how the relaxation time changes with energy, and not on its length. The second set of values has scattering in proportion to the density of states, which in doped crystals missed measurements by more, nearly always falling short, and sometimes had the wrong sign.", "Doping only moves the Fermi level in the static crystal's bands, which is crude at 10²¹ per cm³. Phonon drag and polarons are left out, and whether the crystal can be so doped or so heated isn't calculated.", "The remaining notes are on the crystal's structure and ground state.", "The gap in r²SCAN+rVV10 is typically 20 to 30% too narrow, by our tests.", "With spin–orbit coupling a gap in r²SCAN+rVV10 is usually too narrow, so it needn't be nearer the real one than the gap without."], "caution": "Some of these results are doubtful; see the notes after them.", "values": {"net_doping_per_cm3": [1e+18, 1e+19, 1e+20, 1e+21], "seebeck_coefficient_microvolt_per_K": {"300 K": [696, 498, 303, 120], "600 K": [763, 564, 366, 167], "900 K": [789, 591, 392, 191]}, "seebeck_coefficient_with_scattering_by_density_of_states_microvolt_per_K": {"300 K": [630, 433, 252, 118], "600 K": [746, 548, 352, 164], "900 K": [780, 582, 384, 186]}, "seebeck_coefficient_by_axis_microvolt_per_K": {"a": {"300 K": [701, 503, 309, 129], "600 K": [771, 572, 374, 174], "900 K": [796, 598, 399, 197]}, "b": {"300 K": [697, 498, 302, 110], "600 K": [754, 556, 357, 157], "900 K": [779, 580, 382, 180]}, "c": {"300 K": [682, 485, 293, 124], "600 K": [766, 568, 370, 175], "900 K": [798, 599, 401, 201]}}, "conductivity_over_relaxation_time_1e18_per_ohm_m_s": {"300 K": [0.011, 0.11, 1.1, 11], "600 K": [0.011, 0.11, 1.1, 11], "900 K": [0.011, 0.11, 1.1, 11]}, "conductivity_over_relaxation_time_by_axis_1e18_per_ohm_m_s": {"a": {"300 K": [0.012, 0.12, 1.2, 13], "600 K": [0.013, 0.13, 1.3, 13], "900 K": [0.013, 0.13, 1.3, 13]}, "b": {"300 K": [0.015, 0.15, 1.5, 15], "600 K": [0.015, 0.15, 1.5, 14], "900 K": [0.014, 0.14, 1.4, 13]}, "c": {"300 K": [0.0065, 0.064, 0.63, 6.0], "600 K": [0.0063, 0.063, 0.63, 6.5], "900 K": [0.0065, 0.065, 0.65, 6.5]}}, "fermi_level_below_the_valence_band_top_eV": {"300 K": [-0.13, -0.07, -0.01, 0.08], "600 K": [-0.33, -0.21, -0.09, 0.06], "900 K": [-0.54, -0.36, -0.18, 0.03]}, "conductivity_mass_in_electron_masses": {"300 K": [2.5, 2.5, 2.6, 2.5], "600 K": [2.5, 2.5, 2.5, 2.5], "900 K": [2.5, 2.5, 2.5, 2.5]}, "seebeck_mass_in_electron_masses": {"300 K": [4.8, 4.8, 4.8, 4.5], "600 K": [4.0, 4.0, 4.0, 3.6], "900 K": [3.3, 3.3, 3.3, 3.0]}, "highest_power_factor_over_relaxation_time_1e10_W_per_m_K2_s": {"300 K": 17, "600 K": 32, "900 K": 40}, "doping_at_that_power_factor_per_cm3": {"300 K": 7e+20, "600 K": 1e+21, "900 K": 1e+21}, "seebeck_coefficient_at_that_power_factor_microvolt_per_K": {"300 K": 152, "600 K": 171, "900 K": 191}, "gap_of_these_bands_eV": 5.1}, "structure": {"cell": {"a": 4.993, "b": 10.84, "c": 4.956}, "sites": [["Sb", "4c", 0.1338, 0.3143, 0.2059], ["S", "2a", 0, 0, 0.191], ["O", "4c", 0.0073, 0.7497, 0.8648], ["O", "4c", 0.0433, 0.1089, 0.3636], ["O", "4c", 0.239, 0.9824, 0.0154]], "relaxed_in": "r²SCAN+rVV10", "starting_structure": "a guess, made by putting other elements into another crystal's structure, and relaxing or resizing it with learned potentials"}, "ground_state": {"method": "r²SCAN+rVV10", "program": "dft", "energy_above_hull_meV_per_atom": 0, "magnetic_order": "none"}, "notes_on_the_results": {"notes": ["The bands are r²SCAN's, corrected by a fit to HSE06's own levels at 38 k-points. Near the edges the fit misses a point that is left out of it by about 3 meV, on average.", "The bands have a gap of 5.10 eV, against a gap of 4.37 eV in r²SCAN with spin–orbit coupling.", "Within 0.3 eV of their top, the valence bands have maxima at a point near k = (0.14, 0, 0.5) (2 valleys, in one spin–orbit branch), at a point near k = (0.12, 0, 0.5) (2 valleys, in one spin–orbit branch, 0.02 eV lower), at a point near k = (0, 0, 0.22) (2 valleys, in one spin–orbit branch, 0.03 eV lower), at the zone-boundary point k = (0, 0.5, 0.5) (one valley, 0.07 eV lower) and further off at other points. Here k is in the reciprocal axes of the conventional cell. Valleys with a barrier of under 15 meV between them count as one. Where the coupling parts the spins, a valley that is named for a point may lie beside it. Where two bands cross, the interpolation can make the crossing look like a valley.", "The sums count the calculated bands' states within 1.2 eV of the band edges, with BoltzTraP2's limit on the Fermi function's argument (fd._FD_XMAX) set to 60. For the second set, our script finds the mean squared velocity at each energy in bins of 0.005 meV, on up to eight randomly shifted k-meshes.", "BoltzTraP2 interpolated the bands from 489 k-points that symmetry leaves distinct, and misses further points near the edges by about 3 meV. The crystal's lattice planes lie up to 10.8 Å apart, so each k-point near a band edge was put on a line of 12 across the zone, at right angles to those planes. As a check, the sums were repeated with lines of half as many, and with a Fourier series that is smoother from one line to the next, each time with other random shifts. That changes the given tables of Seebeck coefficients and conductivities by 3% or less, with a coefficient's size taken as at least 86 μV/K and at most 500.", "The highest power factor is sought among the dopings of 10¹⁷ to 10²¹ per cm³ that give the coefficient the carriers' own sign, and leave the Fermi level within 0.5 eV of the gap. At 900 K it is still rising at one of those limits."]}, "run_times": {"this_property": ["r²SCAN single point, 2 runs (18 atoms): 14 s (48 k-points) and 20 s (168 k-points) on 4 vCPUs (AMD EPYC).", "r²SCAN single point with band energies, 2 runs (18 atoms, 48 k-points): 9 s (bands at 47 k-points) and 21 s (bands at 77 k-points) on 16 vCPUs (AMD EPYC).", "r²SCAN single point with band energies (18 atoms, 48 k-points, bands at 21 k-points): 17 s on 4 vCPUs (AMD EPYC).", "r²SCAN+SOC single point with band energies, 6 runs (18 atoms, 48 k-points): from 14 s (bands at 8 k-points) to 74 s (bands at 101 k-points) on 16 vCPUs, summing to 3.6 min.", "Gaussian-process model of a hybrid's correction to the bands, 3 runs: 2 to 3 s each on 4 vCPUs (Intel Xeon), summing to 7 s.", "HSE06+SOC single point with band energies, 2 runs (18 atoms, 18 k-points, light settings): 2.5 min (bands at 12 k-points) and 3.4 min (bands at 18 k-points) on 16 vCPUs (AMD EPYC).", "r²SCAN+SOC single point with band energies, 3 runs (18 atoms, 48 k-points): from 1.9 min to 3.1 min (both of those: bands at 96 k-points) on 16 vCPUs (Intel Xeon), summing to 7.6 min.", "BoltzTraP2, band interpolation and Boltzmann transport, 3 runs (18 atoms, 20 bands): from 30 s to 32 s (both of those: 489 irreducible k-points) on 4 vCPUs (AMD EPYC), summing to 93 s.", "BoltzTraP2, band interpolation and search for valleys (18 atoms, 20 bands, 206 irreducible k-points): 5 s on 4 vCPUs (AMD EPYC).", "Together these used 4.9 vCPU-hours."]}}